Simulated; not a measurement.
{"property": "capture of carriers at a defect's level", "host": "monoclinic HfO₂", "formula": "HfO2", "space_group": "P2_1/c", "defect": "La on a site of Hf next to an interstitial Li", "symbol": "La_Hf–Li_i", "level": "(+1/0)", "series": ["Capture at the levels of La_Hf–Li_i in monoclinic HfO₂", "Capture at the (+1/0) level of La_Hf in monoclinic HfO₂, alone and with a neighbouring defect", "Capture at the (+1/0) level of Li_i in monoclinic HfO₂, alone and with a neighbouring defect"], "method": "Every value is calculated by DFT, and not measured, in our plane-wave PAW DFT code. Each is under its method's name: the screened hybrid HSE06; DD-r²SCAN, which is r²SCAN with a share of 1/ε∞ = 0.22 of unscreened exact exchange; the middle-range hybrid HISS; or plain r²SCAN, whose gap is too narrow. The cell has 144 sites, on r²SCAN's lattice, with one mean-value k-point and smooth cutoffs centred on 510 eV (HSE06 and HISS) and 540 eV (DD-r²SCAN and r²SCAN). Each charge's start came from a search of many sites, shapes and spins in r²SCAN and HSE06, on an earlier build. HSE06 relaxed those starts. To find two states that a downhill path joins, one charge's structure is then given the other charge and relaxed. Each method relaxed both states at those spins, and followed each along the line through the minima, with closed shells kept unpolarised. Lower electronic states were searched for at both minima's structures, and not at the other points. The points take a looser SCF tolerance than the default, which moved a test's energy by under 0.2 meV. Where the carrier leaves its orbital on the defect, the difference of the two curves is extended as a straight line. Levels have Kumagai and Oba's correction (Phys. Rev. B 89, 195205), and count from that method's own band edges. The ions beyond the cell are added, as a second vibration that a point charge displaces, to the relaxation energies, Huang–Rhys factors, light, barriers and cross-sections. Cross-sections follow Alkauskas, Yan and Van de Walle (Phys. Rev. B 90, 075202), on each method's anharmonic curves. All take HSE06's electron–phonon coupling with the bands within 26 meV of the edge, uncorrected for the cell's charge, and a point charge's Sommerfeld factor at HSE06's harmonic mean mass. That analysis is by our own code. There is no spin–orbit coupling, dispersion term, vibrational entropy or narrowing of the gap by vibrations.", "lab_check": {"result": "This kind missed most of the marks that were set before it was compared with measurements. Only its levels passed. The figures are HSE06's, mostly for Si, Ge and GaN, and no gate oxide or silicon nitride was checked.", "levels": "Passed in HSE06 and DD-r²SCAN, and missed in the other two. 55 of 57 were found, and missed by 0.13 eV on average (10% of the gap), and by up to 0.67. DD-r²SCAN's missed by 0.13, HISS's by 0.18 and r²SCAN's by 0.28. Differences within a host missed by 0.14 eV, which is 90% of their mean size, though those over 0.2 eV had the right sign in 93% of pairs. The only three in oxides (Ga₂O₃ and ZnO) were all about 0.4 eV too shallow (34 to 71% of their depth). HSE06's gaps of GaN and AlN are 8% too narrow, and the other hybrids' 5 to 16% too wide. Oxides' gaps may be further off.", "relaxation_energies": "Missed. 20 were too large by 0.17 eV on average (53% of the measured mean), as an offset and not a factor, and the other hybrids' were larger still. In GaN about 0.07 eV of that comes from how the measured ones are defined. Changes within a host were good to 28%, and those over 0.1 eV had the right sign in 96% of pairs. Ten phonon energies were 37% too low, largely as they leave out the ions beyond the cell.", "light": "Missed. All 16 energies were too low, by 0.45 eV on average (17%; DD-r²SCAN's missed by 12% and HISS's by 11%) and by up to 1.3 in ZnO, though changes over 0.2 eV within a host all had the right sign. Ten widths in GaN were within 11% on average, but their order was unreliable.", "cross_sections": "Missed badly. 30 of 44 got a value. The 16 that release under three times their relaxation energy were off by a median factor of 10, and by up to 10⁵. The other 14 were off by a median factor of about 6,000, and by up to 10¹⁰ or more, nearly all too low, as were all 7 at attractive centres.", "barriers": "Missed. The cross-sections' own had a value for only 11, which missed by 0.02 eV on average, or as much as their size. Of the 16 classical barriers on the curves, 8 were under 0.1 eV, and the rest were 0.12 to 2.3 eV. So a high barrier or a small cross-section here doesn't show that the real capture is slow."}, "known_error": "A random sample, of 69 levels of 25 defects, was repeated in HSE06 in a cell about twice as large, at one k-point. In gaps over 2 eV the levels moved by 0.3% of the gap on average, the relaxation energies by 1.5% of their mean and the barriers by 5% of theirs. In narrower gaps those were 1.3%, 7% and 27%, the last mostly in a few cases. Cross-sections typically moved under twofold, but at worst by over 10⁵ (in Ge). By the later, fuller set of those repeats, about one in nine distances between the minima, and one in seven Huang–Rhys factors, moved by 10% or more. Searching 26 crossings in all coordinates changed their barriers by about 20% of their mean, and lowered 5 by over 0.1 eV. In a small cell, VASP's HSE06 repeated 172 sums of the two relaxation energies to 0.3% of their mean in the wider gaps, and to 0.5% in the narrower. In one more it ended in another electronic state, and was 55% higher. A barrier that rests on an extended curve is rough. Searching 61 defects again, with three times the random moves, found a lower state at 7 of their 183 stable charges (4%).", "definitions": "Q is the mass-weighted distance along the straight line from the higher charge's minimum (x = 0) to the lower's (x = 1). A charge's relaxation energy is its energy at the other's structure above its own minimum. Its phonon energy is from the cell's curvature along Q about that minimum, and its Huang–Rhys factor counts the phonons in its relaxation. A barrier on the curves is the least classical energy at which the two states meet, with the carrier at its band's edge. Tunnelling or a crossing off the line can make a real activation energy far lower, and a repulsive centre's field adds to it. Marcus's is (released − λ)²/4λ, for the mean relaxation energy λ, where the two are within twofold. A capture is inverted if it releases more than the final charge's relaxation energy. Light's energies are vertical ones, between the level and that band's edge. They're given where they lie in the gap and both charges keep the carrier on the defect, and don't show that it glows. A width is at half height, for a Gaussian. It takes one vibration along the line for all those in the cell, and so is narrower than they would give wherever soft and stiff ones both take part. A cross-section is for direct capture by many phonons alone, into one final structure, and is the coefficient over √(3kT/m), with the density-of-states mass. It leaves out capture through excited or hydrogen-like states, other vibrations, Auger capture and light, so a real one can be far larger. The carrier is taken to be in its band, though many oxides trap holes by themselves. A host's atom between the sites, with an empty site beside it, has sometimes just swung aside by about 1 Å, with its bonds whole. A small v is a vacancy.", "notes_with_values_in_HSE06_unless_they_name_another_method": ["In this host HSE06 traps a hole with no defect, about 0.11 eV from its band's edge. So a defect binds one only by as much as its level is deeper than that."], "band_gap_eV": {"HSE06": 5.72, "DD-r²SCAN": 6.58, "HISS": 6.58, "r²SCAN": 4.59}, "level_above_valence_band_eV": {"HSE06": 0.64, "DD-r²SCAN": 1.11, "HISS": 1.08, "r²SCAN": 0.04}, "distance_between_the_minima_u½Å": {"HSE06": 4.46, "DD-r²SCAN": 4.68, "HISS": 4.69, "r²SCAN": 4.46}, "longest_move_of_an_atom_Å": {"HSE06": 0.34, "DD-r²SCAN": 0.36, "HISS": 0.37, "r²SCAN": 0.3}, "part_of_each_relaxation_energy_from_ions_beyond_the_cell_eV": 0.28, "states": [{"charge": 1, "net_spin_μB": 1, "structure_in_HSE06": "One La lies on a 7-fold site of Hf, with 7 O at 2.23 to 2.46 Å. Those two atoms are 3.77 Å apart.", "relaxation_is_a_rough_one_from_an_extended_curve_in": "HSE06, DD-r²SCAN and r²SCAN", "relaxation_energy_eV": {"HSE06": 1.2, "DD-r²SCAN": 1.35, "HISS": 1.41, "r²SCAN": 0.85}, "phonon_energy_meV": {"HSE06": 22, "DD-r²SCAN": 22, "HISS": 23, "r²SCAN": 18}, "Huang_Rhys_factor": {"HSE06": 45.0, "DD-r²SCAN": 52.0, "HISS": 53.0, "r²SCAN": 36.0}}, {"charge": 0, "net_spin_μB": 0, "structure_in_HSE06": "One Li lies between the sites, with 4 O at 1.80 to 2.00 Å and 4 Hf at 2.51 to 2.82 Å. One La lies on a 7-fold site of Hf, with 7 O at 2.24 to 2.45 Å. Those two atoms are 3.81 Å apart.", "relaxation_energy_eV": {"HSE06": 1.6, "DD-r²SCAN": 1.64, "HISS": 1.71, "r²SCAN": 1.34}, "phonon_energy_meV": {"HSE06": 24, "DD-r²SCAN": 24, "HISS": 25, "r²SCAN": 22}, "Huang_Rhys_factor": {"HSE06": 57.0, "DD-r²SCAN": 60.0, "HISS": 61.0, "r²SCAN": 51.0}}], "electron_capture": {"reaction": "La_Hf–Li_i(+1) + e⁻ → La_Hf–Li_i(0)", "centre": "attractive", "energy_released_eV": {"HSE06": 5.08, "DD-r²SCAN": 5.47, "HISS": 5.5, "r²SCAN": 4.55}, "barrier_on_the_curves_eV": {"DD-r²SCAN": "over 2.5"}, "Marcus's_barrier_eV": {"HSE06": 2.42, "DD-r²SCAN": "over 2.5", "HISS": 2.49, "r²SCAN": "over 2.5"}, "emitted_light_eV": {"HSE06": 3.48, "DD-r²SCAN": 3.84, "HISS": 3.79, "r²SCAN": 3.21}, "its_width_at_0_K_eV": {"HSE06": 0.56, "DD-r²SCAN": 0.55, "HISS": 0.56, "r²SCAN": 0.52}, "doubts_on_the_cross_section": "In HSE06 the capture releases over three times its relaxation energy, where one vibration gives far too little, and other routes usually take over. An attractive centre often captures much faster through its hydrogen-like states.", "direct_multiphonon_cross_section_at_300_K_cm²": {"HSE06": "under 1e-24", "DD-r²SCAN": "under 1e-24", "HISS": "under 1e-24", "r²SCAN": "under 1e-24"}, "in_HSE06": {"coupling_eV_per_u½Å": 0.043, "coupling_taken_at": "La_Hf–Li_i(+1)", "Sommerfeld_factor_at_300_K": 10.0}}, "hole_capture": {"reaction": "La_Hf–Li_i(0) + h⁺ → La_Hf–Li_i(+1)", "centre": "neutral", "energy_released_eV": {"HSE06": 0.64, "DD-r²SCAN": 1.11, "HISS": 1.08, "r²SCAN": 0.04}, "barrier_rests_on_an_extended_curve_in": "HSE06, DD-r²SCAN and r²SCAN", "barrier_on_the_curves_eV": {"HSE06": 0.08, "DD-r²SCAN": 0.01, "HISS": 0.03}, "Marcus's_barrier_eV": {"HSE06": 0.1, "DD-r²SCAN": 0.03, "HISS": 0.04, "r²SCAN": 0.25}, "absorbed_light_that_frees_the_carrier_eV": {"HSE06": 2.24, "DD-r²SCAN": 2.74, "HISS": 2.79, "r²SCAN": 1.38}, "direct_multiphonon_cross_section_at_300_K_cm²": {"HSE06": 2.9e-16, "DD-r²SCAN": 4e-15, "HISS": 2.4e-15, "r²SCAN": 1e-18}, "its_range_among_the_hybrids_in_decades": 1.1, "in_HSE06": {"coupling_eV_per_u½Å": 0.0092, "coupling_taken_at": "La_Hf–Li_i(+1)", "Sommerfeld_factor_at_300_K": 1.0, "coefficient_at_300_K_cm³_per_s": 1.9e-09, "cross_section_cm²": {"150 K": 1.2e-16, "450 K": 4.3e-16}, "its_activation_energy_near_300_K_eV": 0.03}}, "agreement_between_methods": {"the_level_lies": {"in the gap's lower half": "HSE06, DD-r²SCAN, HISS and r²SCAN"}, "the_lower_barrier_on_the_curves_is": {"the hole's": "HSE06, DD-r²SCAN, HISS and r²SCAN"}, "the_electron's_capture_is": {"inverted": "HSE06, DD-r²SCAN, HISS and r²SCAN"}, "the_hole's_capture_is": {"not inverted": "HSE06, DD-r²SCAN, HISS and r²SCAN"}, "range_of_λ_among_the_hybrids_as_percent_of_its_mean": 11}, "atoms_in_HSE06": {"orbital_that_takes_the_carrier": "By Löwdin's projections at x = 0.5 and one k-point, which can make like atoms differ, it has 44% on O13 (mostly p) and 31% on O4 (mostly p), and 6% on the half of the atoms that is furthest from the defect.", "bonds_and_near_distances_that_change_most_Å_from_+1_to_0": ["O13–Hf1 2.735 → 2.401", "O4–O13 2.13 → 2.43", "O4–La1 2.445 → 2.285", "O14–Hf1 2.043 → 2.137", "O11–Hf1 2.033 → 2.118", "O13–Hf2 2.177 → 2.101", "Hf1–Li1 2.579 → 2.507"], "columns": "atom | place at x = 0, in Å from the defect's middle | move to x = 1, in Å | moments at x = 0 and 1, in μB | Bader charges likewise", "nearest_atoms": ["Li1 | -0.87 -1.45 -0.82 | 0.07 -0.01 0.01 | 0.00 0.00 | 0.87 0.87", "La1 | 0.87 1.45 0.82 | 0.08 0.04 -0.01 | 0.02 0.00 | 2.20 2.19", "O1 | -0.23 -0.36 -2.13 | 0.01 -0.02 -0.03 | 0.00 0.00 | -1.42 -1.41", "O2 | 0.26 -2.86 -1.11 | 0.02 -0.02 -0.01 | 0.00 0.00 | -1.42 -1.42", "O3 | -2.48 -2.37 -0.18 | 0.03 -0.05 -0.02 | 0.01 0.00 | -1.46 -1.45", "O4 | -1.17 0.25 0.24 | 0.33 -0.05 0.01 | 0.34 0.00 | -1.19 -1.39", "O5 | -0.19 3.27 1.54 | 0.01 0.01 0.01 | 0.00 0.00 | -1.34 -1.35", "O7 | 0.22 2.25 -1.31 | -0.01 0.01 0.00 | 0.00 0.00 | -1.35 -1.35", "O8 | 2.23 -0.08 -0.48 | 0.04 -0.01 -0.02 | 0.00 0.00 | -1.40 -1.39", "O9 | 2.64 2.75 -0.28 | 0.05 0.03 -0.02 | 0.00 0.00 | -1.40 -1.40", "O10 | 2.20 2.69 2.49 | 0.03 0.02 0.03 | 0.00 0.00 | -1.40 -1.40", "O11 | -0.11 -2.04 1.49 | -0.06 -0.06 0.02 | 0.01 0.00 | -1.38 -1.38", "O12 | -2.05 -2.53 -2.78 | -0.01 0.01 0.00 | 0.00 0.00 | -1.42 -1.43", "Hf1 | -1.94 -1.15 1.51 | -0.04 0.13 -0.16 | 0.00 0.00 | 2.73 2.73", "O13 | -3.14 0.17 -0.56 | -0.02 -0.11 0.12 | 0.55 0.00 | -1.03 -1.41", "Hf2 | -3.69 -1.47 -1.88 | 0.00 0.06 0.04 | 0.01 0.00 | 2.75 2.76", "O14 | -3.00 -2.60 2.47 | 0.02 0.04 -0.03 | 0.00 0.00 | -1.41 -1.41"]}, "curves_in_HSE06": {"columns": "x | Q in u½Å | the cell's energy in eV above its own minimum, of La_Hf–Li_i(+1) | of La_Hf–Li_i(0). Brackets mark a point that the curve leaves out, as one charge's electrons are changing their state there or before it, and a dash one that wasn't obtained.", "points": ["-1.41 | -6.30 | 2.601 | 7.587", "-1.05 | -4.69 | 1.408 | 5.530", "-0.71 | -3.14 | 0.614 | 3.812", "-0.36 | -1.62 | 0.157 | 2.434", "0.00 | 0.00 | 0.000 | 1.313", "0.25 | 1.11 | 0.067 | 0.745", "0.50 | 2.23 | 0.256 | 0.336", "0.75 | 3.34 | 0.532 | 0.086", "1.00 | 4.46 | (0.696) | 0.000", "1.32 | 5.89 | (0.834) | 0.151", "1.64 | 7.29 | (1.280) | 0.617", "1.94 | 8.65 | (2.061) | 1.420", "2.25 | 10.01 | (3.241) | 2.624"]}, "host_crystal": {"primitive_cell_Å": ["5.1136 0.0000 -0.0068", "0.0000 5.1816 0.0000", "-0.8647 0.0000 5.2237"], "supercell_matrix": [[-1, 2, -1], [1, 2, 1], [2, -1, -1]], "nearest_image_Å": 12.4, "means_over_directions_in_r²SCAN": {"optical_permittivity": 4.55, "static_permittivity": 17.6, "mean_longitudinal_optical_phonon_meV": 83}, "masses_of_one_band_and_valley_in_HSE06": {"electron": {"density_of_states": 1.6, "harmonic_mean": 1.3}, "hole": {"density_of_states": 3.1, "harmonic_mean": 2.7}}}, "run_times": ["HSE06 relaxation and search for lower electronic states in our DFT code, 3 runs (145 atoms): 31 to 40 s each on one H100.", "HSE06 in our DFT code: both charges' relaxations, the points of both curves, and the searches for lower electronic states (145 atoms): 271 s on one H100.", "HSE06 relaxation of the perfect supercell, and band edges in the primitive cell, in our DFT code (144 atoms): 19 s on one H200.", "HSE06 electron–phonon couplings with the band edges in our DFT code (145 atoms): 112 s on one H100.", "DD-r²SCAN in our DFT code: both charges' relaxations, the points of both curves, and the searches for lower electronic states (145 atoms): 370 s on one H100.", "DD-r²SCAN relaxation of the perfect supercell, and band edges in the primitive cell, in our DFT code (144 atoms): 17 s on one H200.", "HISS in our DFT code: both charges' relaxations, the points of both curves, and the searches for lower electronic states (145 atoms): 312 s on one H100.", "HISS relaxation of the perfect supercell, and band edges in the primitive cell, in our DFT code (144 atoms): 49 s on one H200.", "r²SCAN in our DFT code: both charges' relaxations, the points of both curves, and the searches for lower electronic states (145 atoms): 1,114 s on 32 vCPUs (Intel Xeon 6975P-C).", "r²SCAN relaxation of the perfect supercell, and band edges in the primitive cell, in our DFT code (144 atoms): 20 s on 32 vCPUs (AMD EPYC)."]}